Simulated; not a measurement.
{"formula": "Rb3Mn2F7", "space_group": "I4/mmm", "property": "electric field gradients and quadrupole couplings", "method": {"name": "r²SCAN+U (U = 1.7 eV on Mn)", "program": "dft", "known_error": "In our tests on 74 crystals, none a known magnet or with a U, 83 quadrupole couplings lay typically 10% from the measured ones, but small ones can be far off, and in four salts with nearly degenerate d orbitals Fe's Mössbauer splittings were mostly 1.6 to 3 times too large."}, "notes": ["The gradients are for atoms at rest. Vzz is the tensor's principal value of largest size. A coupling is the size of eQVzz/h, for the isotope's tabulated quadrupole moment Q (Stone, IAEA, INDC(NDS)-0833, 2021). A site's number counts its element's sites in the structure's order.", "The gradients are those of the magnetic state, whose order, uneven filling of the orbitals or slight distortion can give a site a gradient or an asymmetry that the structure's symmetry forbids. Where it makes a site's atoms differ, the largest is given. An NQR line leaves out the hyperfine field of that order, which would split it.", "The remaining notes are on the crystal's structure and ground state.", "In our tests on five chlorides and bromides, the gap in r²SCAN with a U was up to 1.5 eV too narrow. We have tested no fluoride, whose gap may be several eV too narrow.", "r²SCAN+U can choose the wrong magnetic order, or give one to a crystal that really has none."], "values": {"sites": {"Rb1": {"Vzz_1e21_V_per_m2": 0.48, "asymmetry": 0.0, "isotope": "87Rb", "quadrupole_coupling_size_MHz": 1.55, "highest_NQR_line_MHz": 0.775}, "Rb2": {"Vzz_1e21_V_per_m2": -1.71, "asymmetry": 0.0, "isotope": "87Rb", "quadrupole_coupling_size_MHz": 5.51, "highest_NQR_line_MHz": 2.75}, "Mn": {"Vzz_1e21_V_per_m2": -0.83, "asymmetry": 0.0, "Vzz_axis": "along c (towards a neighbouring F)", "isotope": "55Mn", "quadrupole_coupling_size_MHz": 6.62, "highest_NQR_line_MHz": 1.98}, "F1": {"Vzz_1e21_V_per_m2": 6.39, "asymmetry": 0.0}, "F2": {"Vzz_1e21_V_per_m2": 3.11, "asymmetry": 0.0}, "F3": {"Vzz_1e21_V_per_m2": 6.21, "asymmetry": 0.04}}}, "structure": {"cell": {"a": 4.242, "c": 22.304}, "sites": [["Rb", "2a", 0, 0, 0], ["Rb", "4e", 0, 0, 0.1853], ["Mn", "4e", 0, 0, 0.4043], ["F", "2b", 0, 0, 0.5], ["F", "4e", 0, 0, 0.3101], ["F", "8g", 0, 0.5, 0.0947]], "relaxed_in": "r²SCAN+U (U = 1.7 eV on Mn)", "starting_structure": "a calculated one, made by putting other elements into a structure from the Materials Project or the Crystallography Open Database and relaxing it with the learned potential PET-OMat"}, "ground_state": {"method": "r²SCAN+U", "program": "dft", "energy_above_hull_meV_per_atom": 0, "magnetic_order": "antiferromagnetic"}, "notes_on_the_results": {"notes": ["By Löwdin's projections, Mn's d orbitals hold 5.21 electrons, and dxy + dx²−y² − (dxz + dyz)/2 − dz² is 0.00, with z along the axis of Vzz. These counts move charge from anions to cations, so they compare only between sites with like neighbours, and to about 0.03 electron. A positive imbalance makes Vzz more positive, but uneven p orbitals, which aren't counted, often outweigh it."]}, "run_times": {"this_property": ["r²SCAN+U single point with electric field gradients (24 atoms, 100 k-points, spin-polarised): 37 s on 16 vCPUs (Intel Xeon).", "r²SCAN+U single point (24 atoms, 100 k-points, spin-polarised): 43 s on 16 vCPUs (Intel Xeon).", "Together these used 21 vCPU-minutes."]}}